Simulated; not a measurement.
{"formula": "Nd2NiB10", "space_group": "Pbam", "property": "orbital make-up of the electronic states", "method": {"name": "r²SCAN, with Löwdin's projections of the states", "program": "our DFT code", "known_error": "In our tests on 61 crystals, our DFT code and VASP agreed within 0.05 eV on a centre and 1 point on a share nine times in ten, but another choice of orbitals often changes a share by 10 to 60% of itself, and typically moves a centre by 0.1 eV, or by 0.3 for an early metal's d and 0.7 for a metal's p."}, "notes": ["Our DFT code projects the states on free atoms' orbitals, made orthogonal by Löwdin's method, and our own script averages over energy, so counts and shares are approximate.", "A shell's centre is the mean energy of the middle 80% of its filled states, over all its element's atoms, and its marks are the means around their 10% and 90% points. Its count includes its share of the bonds, so a formally empty shell has one too.", "Energies are from the Fermi level, and states are counted down to −12 eV, or −17 for Nd 5d and B 2p. A shell may have gaps between its marks, so its centre is a mean and needn't be a level. Weight in a distant band can pull a mark far out, and the centre too.", "Densities of states are of both spins, and are converged to about 5%, except beside narrow peaks and in dips. Those at the Fermi level are averaged over about 0.1 eV, so beside a steep edge they take in its tail.", "The rest of the states lies in shells that aren't named, such as most elements' outer s, or in no orbital, as between the atoms. Most metals' empty p shells aren't projected on, so their neighbours' counts and shares take in part of that weight.", "The d shell of Nd is wide enough to take in part of the neighbours' states, so its weight in the filled states and at the Fermi level can be too high.", "The remaining notes are on the crystal's structure and ground state.", "Nd is calculated as trivalent, with its 4f electrons held in the core, so their moment and levels are left out. Its PAW file is pslibrary's, regenerated with an added f projector that was set by agreement with VASP."], "structure": {"cell": {"a": 5.622, "b": 11.205, "c": 4.192}, "sites": [["Nd", "4g", 0.1888, 0.3632, 0], ["Ni", "2b", 0, 0, 0.5], ["B", "4h", 0.032, 0.1868, 0.5], ["B", "4h", 0.1269, 0.5413, 0.5], ["B", "4h", 0.1587, 0.6977, 0.5], ["B", "8i", 0.2003, 0.1138, 0.2001]], "relaxed_in": "r²SCAN", "starting_structure": "a calculated one from the Materials Project"}, "values": {"filled_shells": {"Nd 5d": {"electrons_per_atom": 1.8, "centre_eV": -4.12, "lower_mark_eV": -9.4, "upper_mark_eV": -0.5}, "Ni 3d": {"electrons_per_atom": 8.6, "centre_eV": -2.95, "lower_mark_eV": -4.8, "upper_mark_eV": -1.5}, "B 2p": {"electrons_per_atom": 2.5, "centre_eV": -4.97, "lower_mark_eV": -10.7, "upper_mark_eV": -1.7}}, "states_at_the_fermi_level_per_eV_per_atom": 0.16, "mean_states_per_eV_per_atom_in_ranges_from_the_fermi_level": {"−1.5 to 0 eV": 0.15, "−0.3 to 0 eV": 0.2, "0 to 0.3 eV": 0.13, "0 to 1.5 eV": 0.15}, "shares_at_the_fermi_level_percent": {"B 2p": 45, "Nd 5d": 29, "Ni 3d": 20, "the rest": 5}, "states_at_the_fermi_level_per_eV_per_atom_of_its_element": {"Nd 5d": 0.3, "Ni 3d": 0.43, "B 2p": 0.095}}, "ground_state": {"method": "r²SCAN", "program": "our DFT code", "energy_above_hull_meV_per_atom": 0, "magnetic_order_without_4f_moments": "none"}, "notes_on_the_results": {"notes": ["Within 1.5 eV of the Fermi level the density of states, per eV and atom and averaged over about 0.1 eV, is highest (0.26) at the lower end of that range. Within 1.5 eV of the Fermi level it is lowest (0.081) at −0.95 eV."]}, "run_times": {"this_property": ["Our DFT code, r²SCAN single point with density of states (26 atoms, 252 k-points, 1,152-point k-mesh for the density of states): 69 s on 16 vCPUs (AMD EPYC)."]}}